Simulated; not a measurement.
{"material": "amorphous SiO₂/largely crystalline HfO₂ with an oxide layer of 50% Ce and 50% Zr", "family": "dipole layers between amorphous silica and largely crystalline hafnia", "design": {"dopant": "Ce", "codopant": "Zr", "share": 50}, "added_cations_1e14_per_cm2": {"Ce": 3.63, "Zr": 3.63}, "method": "Learned potentials made this structure. NEP89 quenched the two films, and PET-MAD relaxed them, and then, with every mass set to 25 u, melted the middle of the stack at 5000 K, held it at 3200 K for 4.5 ps, cooled it to 1400 K in 9 ps and then to 100 K, and relaxed it. r²SCAN at 500 eV (PAW, Γ point, dipole correction) then relaxed it for up to 12 steps, towards 0.12 eV/Å. Atoms tagged 0 stayed where the potentials put them, and those tagged 2 moved as one body. The undoped stacks' and crystalline oxides' values were calculated beforehand in the DFT code, with the same PAW files. A threshold shift is the vacuum step of a blank, which is the same stack with a layer of HfO₂, less this stack's.", "check_against_measurements": "This method missed its check: for six elements, differences between mean shifts were 0.32 V off, where 0.25 was allowed and predicting no change gives 0.44. That supports a large change's direction, and not its size. The other quantities are unchecked. No measured shift was compared for Ce. No measured shift was compared for Zr.", "limits": "There is no silicon channel, gate metal or fixed charge, and the layer was put at the interface by hand. The potentials have no explicit long-range electrostatics. PET-MAD's energies favour large dipoles more than r²SCAN's do, so it probably exaggerates differences between layers. The slab's free faces can set its gap. The melt's height is fixed by an assumed volume for each oxide, which the added thickness mostly repeats.", "note": "This is one small glass. Its step scatters from glass to glass by 0.6 to 1.2 V, depending on the layer, so only the mean of many is a prediction. A state's shares are as the DFT code divides it among the atoms, and another division would give other shares.", "zero_of_the_shifts": "The blank only adds HfO₂ to HfO₂, which should shift nothing, yet its vacuum step lies 0.26 ± 0.05 V from that of the stack with no layer, for an unknown cause. So the zero of these shifts is unsure by about that much, and those from the blank were mostly more negative than the measured ones.", "threshold_shift_of_all_cells_V": {"mean": -0.404, "standard_error": 0.06, "cells": 124, "mean_from_the_stack_with_no_layer": -0.144}, "r2SCAN": {"vacuum_step_hafnia_less_silica_eV": -1.862, "slab_gap_eV": 1.736, "highest_filled_state_shares": {"O": 0.92, "Si": 0.03, "Hf": 0.0, "Zr": 0.0, "Ce": 0.05}, "lowest_empty_state_shares": {"O": 0.04, "Si": 0.0, "Hf": 0.0, "Zr": 0.0, "Ce": 0.96}, "threshold_shift_V": -0.137, "largest_force_left_eV_per_angstrom": 0.111, "dopants": {"Ce": {"effective_coordination_number": 3.99, "oxygen_bond_angstrom": 2.167, "share_of_its_oxygens_on_Si": 0.25, "share_of_its_oxygens_on_Hf": 0.44}, "Zr": {"effective_coordination_number": 5.12, "oxygen_bond_angstrom": 2.055, "share_of_its_oxygens_on_Si": 0.38, "share_of_its_oxygens_on_Hf": 0.31}}, "Si_O_Si_bridges": 43, "oxygens_on_one_Si": 10, "O_O_bonds": 0}, "HSE06_on_that_structure": {"vacuum_step_hafnia_less_silica_eV": -2.012, "slab_gap_eV": 3.291}, "structure_from_the_learned_potentials": {"cell_angstrom": [10.5, 10.5, 29.0], "elements": "O O O O Si O O Si O O O Si O O Si O O Si O O O O O O O O O O Si O Si O Si O O Si O Si O O O O Si O Si O O Si O O Si Si Si O O Si O O O O O Si Si O Si Si O Si Si Si O O O O O O O O O O O Hf Hf O Hf Hf O O O O O O O O O O O O O Hf O Hf O Hf O O O Hf O O O O Hf O O O O O Hf O Hf O Hf Hf Hf Hf Hf Hf Hf Hf O O O Hf Hf O O Hf O O O Hf O Hf O Zr O Zr O Zr Ce Zr O O O O O Ce O O O O Ce O O O O Ce", "tags": "101111010100111100110011010010011000100010010101010101110000000101001001112111112221212111222121222222121211122211112212112111112122122222221112111111111111111111111111", "positions_angstrom": [[1.407, 1.963, 9.626], [8.316, 8.392, 5.202], [6.032, 9.614, 14.204], [8.179, 3.604, 16.538], [2.712, 2.19, 10.61], [8.115, 5.044, 11.68], [6.318, 6.711, 5.024], [6.579, 8.23, 13.524], [1.421, 1.264, 5.278], [5.643, 7.047, 14.092], [6.534, 1.057, 5.703], [5.37, 5.598, 5.715], [1.427, 9.744, 9.202], [4.595, 5.366, 9.323], [7.278, 9.507, 10.95], [8.413, 2.404, 11.662], [9.181, 1.003, 5.344], [1.27, 0.757, 8.575], [3.561, 9.871, 16.37], [7.374, 1.666, 13.809], [0.269, 9.429, 5.478], [5.67, 9.144, 5.51], [6.151, 0.021, 10.302], [2.976, 7.435, 8.552], [2.613, 5.385, 7.319], [6.256, 3.535, 10.454], [7.86, 4.992, 7.88], [8.038, 2.604, 7.06], [4.85, 4.404, 10.578], [3.978, 0.631, 5.478], [2.709, 4.539, 5.934], [9.789, 5.871, 9.973], [2.51, 8.562, 9.608], [3.137, 3.019, 6.232], [5.168, 0.045, 7.776], [8.206, 8.943, 8.103], [5.53, 4.033, 15.305], [0.126, 0.5, 5.861], [1.202, 4.577, 5.342], [2.591, 0.856, 7.648], [5.055, 5.338, 11.848], [9.595, 8.329, 7.524], [6.825, 8.054, 5.785], [3.944, 9.274, 9.879], [2.78, 1.459, 6.147], [3.987, 1.288, 10.054], [8.992, 4.563, 5.54], [9.616, 5.775, 11.647], [10.44, 6.802, 5.55], [8.137, 10.392, 11.988], [10.389, 5.257, 6.023], [0.851, 7.999, 12.097], [3.793, 6.082, 8.159], [0.032, 5.084, 12.79], [8.875, 3.59, 9.565], [8.581, 1.264, 12.768], [3.939, 5.173, 5.047], [8.042, 10.459, 7.537], [7.034, 8.044, 7.414], [0.086, 0.824, 7.474], [4.993, 6.322, 7.116], [9.786, 8.22, 5.909], [7.77, 4.099, 6.53], [8.115, 8.896, 9.708], [9.235, 4.966, 8.749], [4.79, 0.043, 9.378], [6.305, 4.276, 5.872], [5.329, 0.082, 6.153], [7.861, 3.653, 10.834], [7.97, 1.132, 6.425], [10.423, 5.112, 7.657], [1.886, 7.775, 10.863], [7.378, 7.859, 19.675], [9.722, 3.701, 20.308], [5.724, 7.101, 23.922], [9.748, 5.487, 18.289], [4.47, 3.537, 20.314], [9.289, 1.962, 18.531], [4.565, 0.072, 20.375], [1.192, 9.586, 15.041], [8.486, 1.85, 22.16], [1.766, 8.847, 23.548], [4.353, 0.098, 22.449], [10.053, 7.002, 15.808], [9.6, 3.6, 22.449], [5.588, 5.258, 19.752], [5.764, 5.344, 21.966], [9.855, 7.381, 11.887], [4.945, 8.366, 18.055], [9.735, 8.722, 18.453], [8.166, 7.096, 23.974], [2.914, 0.098, 23.973], [3.237, 5.348, 22.161], [3.42, 3.629, 10.608], [0.473, 7.1, 23.92], [5.057, 1.414, 15.322], [5.724, 3.597, 23.924], [0.516, 8.846, 21.963], [2.914, 3.597, 23.976], [1.766, 5.347, 23.548], [8.165, 0.097, 23.972], [7.018, 8.846, 23.55], [1.775, 1.567, 18.348], [1.766, 1.845, 23.549], [1.966, 9.121, 18.332], [0.514, 5.348, 21.962], [10.226, 0.082, 20.198], [0.636, 8.687, 19.81], [4.719, 7.083, 20.342], [3.237, 1.849, 22.16], [8.488, 8.847, 22.159], [8.486, 5.349, 22.158], [8.392, 7.218, 18.168], [8.105, 8.046, 13.973], [1.679, 3.74, 19.722], [2.434, 6.735, 16.358], [8.165, 3.599, 23.976], [5.764, 1.84, 21.966], [3.173, 7.308, 18.013], [0.514, 1.839, 21.964], [3.212, 3.336, 18.462], [4.686, 2.0, 18.142], [7.017, 1.846, 23.55], [5.728, 8.882, 19.86], [1.723, 0.108, 16.767], [0.503, 5.403, 19.88], [0.388, 1.994, 19.758], [8.431, 3.896, 18.445], [4.351, 3.599, 22.453], [5.721, 1.715, 19.799], [2.914, 7.097, 23.974], [5.765, 8.845, 21.966], [4.6, 2.812, 13.178], [9.603, 0.098, 22.447], [7.017, 5.347, 23.55], [3.237, 8.848, 22.159], [0.474, 3.6, 23.918], [4.352, 7.1, 22.45], [5.724, 0.099, 23.922], [0.473, 0.098, 23.92], [9.938, 1.076, 13.574], [8.653, 0.019, 18.042], [7.285, 0.904, 16.764], [9.602, 7.098, 22.447], [1.833, 6.877, 19.518], [1.475, 0.491, 13.428], [7.768, 8.767, 16.946], [4.926, 5.238, 13.768], [2.09, 1.516, 15.207], [6.891, 2.502, 15.556], [5.101, 0.84, 12.891], [3.574, 2.894, 15.109], [6.9, 3.388, 19.64], [10.144, 0.096, 16.72], [2.674, 3.764, 16.657], [0.638, 9.559, 12.337], [6.499, 8.426, 11.881], [5.531, 9.927, 16.396], [6.944, 0.113, 19.329], [2.172, 1.808, 12.054], [1.488, 7.337, 13.445], [3.061, 4.748, 14.179], [1.125, 5.823, 14.793], [9.899, 7.087, 20.387], [3.467, 10.322, 13.206], [4.06, 5.327, 18.446], [7.095, 5.582, 18.4], [9.66, 8.908, 15.095]]}, "structure_after_r2SCAN": {"cell_angstrom": [10.5, 10.5, 29.0], "elements": "O O O O Si O O Si O O O Si O O Si O O Si O O O O O O O O O O Si O Si O Si O O Si O Si O O O O Si O Si O O Si O O Si Si Si O O Si O O O O O Si Si O Si Si O Si Si Si O O O O O O O O O O O Hf Hf O Hf Hf O O O O O O O O O O O O O Hf O Hf O Hf O O O Hf O O O O Hf O O O O O Hf O Hf O Hf Hf Hf Hf Hf Hf Hf Hf O O O Hf Hf O O Hf O O O Hf O Hf O Zr O Zr O Zr Ce Zr O O O O O Ce O O O O Ce O O O O Ce", "tags": "101111010100111100110011010010011000100010010101010101110000000101001001112111112221212111222121222222121211122211112212112111112122122222221112111111111111111111111111", "positions_angstrom": [[1.388, 1.934, 9.673], [8.316, 8.392, 5.202], [5.899, 9.632, 14.069], [7.666, 3.617, 16.597], [2.712, 2.173, 10.613], [8.049, 5.114, 11.649], [6.318, 6.711, 5.024], [6.369, 8.194, 13.432], [1.421, 1.264, 5.278], [5.349, 7.087, 14.031], [6.534, 1.057, 5.703], [5.37, 5.598, 5.715], [1.41, 9.736, 9.165], [4.567, 5.353, 9.324], [7.21, 9.496, 10.941], [8.287, 2.448, 11.709], [9.181, 1.003, 5.344], [1.27, 0.757, 8.575], [3.123, 10.022, 16.494], [7.159, 1.638, 13.815], [0.269, 9.429, 5.478], [5.67, 9.144, 5.51], [6.111, 0.028, 10.295], [3.004, 7.457, 8.532], [2.613, 5.385, 7.319], [6.205, 3.563, 10.463], [7.86, 4.992, 7.88], [8.038, 2.604, 7.06], [4.803, 4.422, 10.599], [3.978, 0.631, 5.478], [2.709, 4.539, 5.934], [9.748, 5.922, 9.952], [2.482, 8.558, 9.585], [3.137, 3.019, 6.232], [5.168, 0.045, 7.776], [8.206, 8.943, 8.103], [5.145, 4.08, 15.453], [0.126, 0.5, 5.861], [1.202, 4.577, 5.342], [2.591, 0.856, 7.648], [4.972, 5.37, 11.864], [9.595, 8.329, 7.524], [6.825, 8.054, 5.785], [3.892, 9.313, 9.907], [2.78, 1.459, 6.147], [3.994, 1.324, 10.012], [8.992, 4.563, 5.54], [9.531, 5.876, 11.611], [10.44, 6.802, 5.55], [8.035, 10.378, 12.01], [10.389, 5.257, 6.023], [0.789, 8.08, 12.029], [3.793, 6.082, 8.159], [-0.074, 5.201, 12.778], [8.862, 3.611, 9.603], [8.384, 1.277, 12.787], [3.939, 5.173, 5.047], [8.042, 10.459, 7.537], [7.034, 8.044, 7.414], [0.086, 0.824, 7.474], [4.993, 6.322, 7.116], [9.786, 8.22, 5.909], [7.77, 4.099, 6.53], [8.089, 8.914, 9.71], [9.235, 4.966, 8.749], [4.77, 0.047, 9.361], [6.305, 4.276, 5.872], [5.329, 0.082, 6.153], [7.807, 3.701, 10.841], [7.97, 1.132, 6.425], [10.423, 5.112, 7.657], [1.822, 7.752, 10.808], [6.816, 8.011, 19.806], [9.153, 3.834, 20.319], [5.148, 7.241, 23.93], [9.186, 5.601, 18.3], [3.888, 3.663, 20.325], [8.738, 2.072, 18.567], [3.988, 0.223, 20.371], [0.756, 9.691, 15.063], [7.91, 1.989, 22.167], [1.19, 8.986, 23.556], [3.777, 0.237, 22.456], [9.856, 7.157, 15.715], [9.024, 3.739, 22.456], [5.016, 5.384, 19.784], [5.189, 5.484, 21.974], [9.773, 7.487, 11.846], [4.484, 8.48, 18.055], [9.216, 8.86, 18.464], [7.59, 7.235, 23.982], [2.338, 0.237, 23.98], [2.661, 5.488, 22.168], [3.373, 3.633, 10.644], [-0.103, 7.239, 23.928], [4.686, 1.416, 15.292], [5.148, 3.737, 23.931], [-0.06, 8.985, 21.971], [2.338, 3.737, 23.984], [1.19, 5.487, 23.556], [7.589, 0.236, 23.98], [6.442, 8.986, 23.557], [1.244, 1.725, 18.358], [1.19, 1.985, 23.556], [1.46, 9.261, 18.372], [-0.062, 5.488, 21.97], [9.688, 0.213, 20.207], [0.104, 8.821, 19.818], [4.118, 7.239, 20.335], [2.661, 1.988, 22.167], [7.912, 8.986, 22.167], [7.91, 5.488, 22.166], [7.861, 7.33, 18.354], [7.863, 7.902, 13.932], [1.107, 3.887, 19.719], [2.161, 6.909, 16.373], [7.589, 3.738, 23.983], [5.188, 1.979, 21.974], [2.705, 7.456, 18.097], [-0.062, 1.978, 21.972], [2.646, 3.495, 18.464], [4.145, 2.21, 18.101], [6.441, 1.985, 23.558], [5.174, 9.048, 19.864], [1.252, 0.251, 16.796], [-0.059, 5.533, 19.891], [-0.16, 2.126, 19.766], [7.866, 4.014, 18.482], [3.775, 3.738, 22.46], [5.135, 1.854, 19.78], [2.338, 7.236, 23.981], [5.189, 8.985, 21.973], [4.567, 2.953, 13.263], [9.027, 0.238, 22.455], [6.441, 5.487, 23.558], [2.661, 8.987, 22.166], [-0.102, 3.739, 23.926], [3.776, 7.239, 22.457], [5.148, 0.238, 23.929], [-0.103, 0.237, 23.928], [9.761, 1.1, 13.571], [8.134, 0.143, 18.075], [6.816, 0.86, 16.705], [9.027, 7.238, 22.454], [1.253, 7.002, 19.519], [1.269, 0.469, 13.482], [7.294, 8.747, 16.966], [4.693, 5.214, 13.774], [1.764, 1.613, 15.246], [6.499, 2.48, 15.514], [4.728, 0.917, 12.857], [3.252, 3.0, 15.218], [6.334, 3.502, 19.676], [9.678, 0.214, 16.781], [2.194, 3.918, 16.622], [0.646, 9.667, 12.148], [6.401, 8.371, 11.79], [5.062, 9.823, 16.172], [6.389, 0.265, 19.33], [2.353, 1.686, 12.097], [1.423, 7.462, 13.389], [2.809, 4.76, 14.145], [0.933, 5.977, 14.751], [9.299, 7.22, 20.367], [3.275, 10.284, 13.55], [3.508, 5.461, 18.484], [6.549, 5.709, 18.487], [9.174, 8.995, 15.195]]}, "run_times": ["melt and quench of 2 cells with the learned potential PET-MAD, 64 runs (168 atoms): 3,961 to 6,236 s each on 4 vCPUs (AMD EPYC, Intel Xeon).", "r²SCAN relaxation, 126 runs (168 atoms): 419 to 7,261 s each on 16 vCPUs (AMD EPYC, Intel Xeon).", "HSE06 single point, 4 runs (168 atoms): 572 to 2,660 s each on 16 vCPUs (AMD EPYC, Intel Xeon).", "r²SCAN relaxation, with no result as it passed its time limit: 21,604 s on 16 vCPUs (AMD EPYC)."]}